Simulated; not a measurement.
{"formula": "BaSi4O9", "space_group": "P-6c2", "property": "relaxed structure and formation energy", "method": {"name": "r²SCAN", "program": "dft", "known_error": "On oxides and halides in our tests, it missed measured formation enthalpies by 0.07 eV per atom and volumes by 1% on average. Its competing phases and elements may have used one too. Put on one zero, their energies agreed within 0.13 meV per atom in nine of ten, but about one magnetic run in fifty ended in another state."}, "notes": ["A learned potential took the relaxation's first steps, and DFT finished it. No distortion of lower symmetry was looked for, except any that an order of spins or orbitals brings, so the crystal may be unstable against one.", "The hull is built from a list of measured and predicted phases of these elements, in the same method. Most of those were relaxed by a learned potential and then loosely by DFT, which in a few left the potential's cell as it was.", "A label such as Si1 counts that element's sites, in the structure's order.", "The formation energy is relative to bcc Ba, diamond Si and O₂ molecules.", "Our list of phases has no other structure of this formula, so none was compared.", "The gap in r²SCAN is typically 20 to 30% too narrow, by our tests."], "structure": {"cell": {"a": 6.511, "c": 9.376}, "sites": [["Ba", "2a", 0, 0, 0], ["Si", "2c", "1/3", "2/3", 0], ["Si", "6k", 0.4544, 0.0328, 0.25], ["O", "6k", 0.4024, 0.2567, 0.25], ["O", "12l", 0.1102, 0.4395, 0.107]], "relaxed_in": "r²SCAN", "before_relaxation": {"source": "a calculated one from the Materials Project", "space_group": "P-6c2", "cell": {"a": 6.579, "c": 9.47}, "sites": [["Ba", "2a", 0, 0, 0], ["Si", "2c", "1/3", "2/3", 0], ["Si", "6k", 0.4554, 0.0329, 0.25], ["O", "6k", 0.4023, 0.256, 0.25], ["O", "12l", 0.1098, 0.4395, 0.1069]]}}, "values": {"formation_energy_eV_per_atom": -3.101, "energy_above_hull_meV_per_atom": 9, "cohesive_energy_eV_per_atom": 6.41, "band_gap_eV": 5.05, "gap_is_direct": false, "least_direct_gap_eV": 5.25, "density_g_per_cm3": 3.8, "volume_Å3_per_atom": 12.29, "magnetic_order": "none", "dimensions_of_bonding": 3, "is_polar": false, "nearest_neighbours_Å": {"Si–O": 1.6, "Ba–O": 2.77}, "neighbours": {"Ba": "12 O (6 at 2.77 and 6 at 3.28 Å)", "Si1": "6 O at 1.78 Å [SiO₆ octahedron]", "Si2": "4 O (2 at 1.60, 1 at 1.64 and 1 at 1.65 Å) [SiO₄ tetrahedron, angles 104 to 113°]", "O1": "2 Si at 1.64 and 1.65 Å (133° apart) and 2 Ba at 3.28 Å", "O2": "2 Si at 1.60 and 1.78 Å (137° apart) and 1 Ba at 2.77 Å"}, "shortest_distances_of_other_pairs_Å": {"Si–Si": 3.02, "Ba–Si": 3.7}, "lowest_mixture_of_other_formulas": [{"formula": "BaSi2O5", "space_group": "Pnma", "share_of_atoms": 0.571, "formation_energy_eV_per_atom": -3.175, "structure_is_from": "the Materials Project"}, {"formula": "SiO2", "space_group": "P3_221", "share_of_atoms": 0.429, "formation_energy_eV_per_atom": -3.021, "structure_is_from": "the Materials Project"}], "energy_above_that_mixture_meV_per_atom": 9}, "notes_on_the_results": {"notes": ["Through its 12 O, Ba shares faces with 2 Ba, edges with 9 Si, and corners with 6 Si. Through its 6 O, Si1 shares edges with 3 Ba, and corners with 6 Si (Si–O–Si 137°). Through its 4 O, Si2 shares edges with 2 Ba, and corners with 2 Ba and 4 Si (Si–O–Si 133 to 137°).", "The relaxed crystal is itself among the listed phases, one from the Materials Project, and the Materials Project or the COD lists a sample in its space group.", "No moments survive from a start with parallel spins.", "The band gap is indirect, from M to Γ. The least direct gap lies at Γ."]}, "run_times": {"relaxation_and_ground_state": ["r²SCAN single point, 2 runs (28 atoms): 21 s (48 k-points, spin-polarised) and 27 s (144 k-points) on 4 vCPUs (AMD EPYC).", "r²SCAN relaxation (28 atoms, 48 k-points, 5 steps): 10 s on 16 vCPUs (AMD EPYC).", "r²SCAN single point with band energies, 2 runs (28 atoms, 48 k-points): 9 s (bands at 19 k-points) and 13 s (bands at 48 k-points) on 16 vCPUs (AMD EPYC).", "Together these used 12 vCPU-minutes."]}}